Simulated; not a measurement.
{"formula": "BaYCuTe3", "space_group": "Cmcm", "property": "point defect", "of": {"defect": "La on Ba's site"}, "method": {"name": "HSE06 supercell at one k-point, with the atoms held where r²SCAN+rVV10 left them after a search in PBEsol, and corrected for its size", "program": "VASP 6.6.1, with our DFT code for the band gap and the permittivities, and pydefect 0.10.1 for the correction"}, "notes": ["Charges from +1 to −1 were calculated, in a supercell of 48 atoms whose images lie 9.9 Å apart. There, at one mean-value k-point, away from Γ, VASP relaxed eleven defect structures with PBEsol, and then, with r²SCAN+rVV10, the best at each charge that the defect held. A relaxation stops, often at its first step in the second functional, once it is predicted to gain under 4 meV more in the first or 8 meV in the second, and that gain is counted. One that runs out of steps may have up to 50 meV left. The size correction (after Kumagai and Oba) uses a static permittivity of 13.5 to 17.6 by axis.", "Only the nearest neighbours are listed, so longer bonds may be left out.", "A shallow level's depth isn't the hybrid's own, since the model takes its mass and permittivity from the study in r²SCAN.", "The remaining notes are on the crystal's structure and ground state.", "r²SCAN+rVV10 puts Cu's and Ag's filled d levels too high, so such a compound's gap is typically 0.6 to 1.1 eV too narrow, and can close.", "With spin–orbit coupling a gap in r²SCAN+rVV10 is usually too narrow, so it needn't be nearer the real one than the gap without."], "caution": "Some of these results are doubtful; see the notes after them.", "values": {"host_band_gap_eV": 1.16, "stable_charges": [1, 0], "transition_levels": [{"charges": "+1/0", "above_valence_band_eV": 1.13, "below_conduction_band_eV": 0.03, "kind": "shallow donor"}]}, "structure": {"cell": {"a": 4.41, "b": 14.79, "c": 11.355}, "sites": [["Ba", "4c", 0, 0.2507, 0.25], ["Y", "4a", 0, 0, 0], ["Cu", "4c", 0, 0.5334, 0.25], ["Te", "4c", 0, 0.9306, 0.25], ["Te", "8f", 0, 0.3625, 0.5613]], "relaxed_in": "r²SCAN+rVV10", "starting_structure": "a measured one from the Crystallography Open Database"}, "ground_state": {"method": "r²SCAN+rVV10", "program": "our DFT code", "energy_above_hull_meV_per_atom": 0, "magnetic_order": "none"}, "notes_on_the_results": {"notes": ["VASP then ran HSE06 on three of the defect's structures and on the perfect cell, with the atoms held. Those are the states that were stable in r²SCAN or might become so, with any other spin that lay lowest in PBEsol but that neither of the two could hold, and the hybrid hasn't tested any other charge. The valence-band top is the perfect cell's highest level, moved by r²SCAN's step from its k-point to the true top, and the gap of 1.2 eV is HSE06's by our DFT code. These values leave out spin–orbit coupling, which narrows the ground state's gap by 0.19 eV.", "As the Fermi level rises through the gap, the defect's charge goes from +1 to 0. (+1/0) is shallow: no deeper state of its electron was found, and a hydrogen-like model with a calculated band mass of 0.51 free-electron masses binds it by roughly 0.029 eV. No negative state was found to be stable in the gap (though the crossing (+1/−1) lies only 0.20 eV inside the conduction band).", "Counting from the valence-band top, the study from r²SCAN+rVV10's energies, in the same gap, has (+1/0) shallow, about 0.029 eV from the conduction-band bottom by a hydrogen-like model.", "At a charge of +1, it has 8 Te at 3.34 to 3.89 Å and 3 Cu at 3.78 to 4.23 Å, where Ba had 8 Te at 3.46 to 3.90 Å and 3 Cu at 3.90 to 4.18 Å.", "Where La has a partly filled d or f shell, its levels are less sure, since its structures and spins come from semilocal functionals, and a hybrid too can misplace such a shell. At a charge of −1 the extra electrons spread widely from each of the search's usual starting structures that settled in PBEsol, whose conduction band lies too low. So four distorted starting structures were relaxed again at a k-point where that band lies 0.51 eV higher. None gave a settled structure with those electrons localised in the gap. A DX centre isn't ruled out."], "on_the_method": {"known_error": "Twenty donors' levels were 0.13 eV from measured ones on average, but the eight deeper than 0.1 eV were 0.3 off and the worst 1.2."}}, "run_times": {"this_property": ["Our DFT code, r²SCAN single point, 2 runs (12 atoms): 10 s (24 k-points) and 18 s (120 k-points) on 4 vCPUs (AMD EPYC).", "Our DFT code, r²SCAN single point with band energies (12 atoms, 80 k-points, bands at 82 k-points): 15 s on 16 vCPUs (AMD EPYC).", "Our DFT code, r²SCAN single point with band energies (12 atoms, 80 k-points, bands at 17 k-points): 11 s on 4 vCPUs (AMD EPYC).", "Our DFT code, HSE06 single point with band energies (12 atoms, 48 k-points, bands at 1 k-point): 3.0 min on 16 vCPUs (AMD EPYC).", "Our DFT code, HSE06 single point (12 atoms, 48 k-points): 2.6 min on 16 vCPUs (AMD EPYC).", "Our DFT code, r²SCAN single point with band energies (12 atoms, 81 k-points, bands at 4 k-points): 20 s on 4 vCPUs (AMD EPYC).", "Our DFT code, r²SCAN DFPT Γ-point phonons, permittivity and Born charges with their ground state (12 atoms, 80 k-points, 605-point k-mesh for the density and further k-points of its own for the field's response): 2.7 min on 16 vCPUs (AMD EPYC).", "pydefect, finite-size charge corrections, 14 runs: 2 to 3 s each on 4 vCPUs (AMD EPYC), summing to 33 s.", "Its runs, timed or not, include those on the perfect crystal, and the semilocal search for the defect's structures."]}}